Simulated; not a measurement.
{"series": "Core levels after adsorption of HfCl4 on NHx-ended silicon nitride", "what_changes": "its form and face", "about": "These values are gathered from the members' own records, and the series may have further members that aren't given here. A pair of members is compared in the methods that have both. The methods disagree on it if two put it in opposite orders, each by more than any stated margin, and it's otherwise too close to tell if one is within that margin. Signs are counted likewise. A percentage is null where the mean size is within the margin. Agreement between methods doesn't show that they're right.", "quantities": [{"quantity": "Hf 4f7/2 binding energy from the clean face's vacuum level, in eV", "methods_and_checks": ["Plane-wave PAW DFT in VASP 6.6.1, as the difference of total energies with and without a core hole, corrected on a surface for the hole's periodic images. Each functional takes the same structure, which r²SCAN+rVV10 in our DFT code relaxed, mostly from a learned potential's proposal. Each element's binding energies are tied to one measured line, so the functionals' agreement on their size shows little, and it's their changes between members that test them. The runs have a frozen core, and on our test molecules r²SCAN's 2p shifts of Al, Si, P and S were on average 6 to 7% larger than all-electron PySCF's, by up to 0.6 eV, and some metals' were off by as large a share or more. A small shift whose initial- and final-state parts nearly cancel can be off by a larger one. A member with unlike atoms of an element gives the sort that its note names. Unless the quantity names an element, that atom can be of another element from one member to the next, as the one that binds comes first. Outside metals each face has its own zero, its vacuum level, so a change of binding energy between faces includes that of their potentials, and spectra wouldn't show it as it stands. Members can differ in their site and coverage, and their own records have the known errors."], "members": [{"member": "β-Si₃N₄(0001) with 6.0 NH₂ and 6.0 NH per nm²", "note": "4f7/2 of Hf in HfCl4, bonded to 4 Cl, and to N of the surface; its sort is unchecked against measurements", "r²SCAN": 20.35, "HSE06": 20.33, "PBEsol": 19.98}, {"member": "β-Si₃N₄(10-10) with 4.5 NH₂ and 4.5 NH per nm²", "note": "4f7/2 of Hf in HfCl4, bonded to 4 Cl, and to 2 N of the surface; its sort is unchecked against measurements", "r²SCAN": 21.13, "HSE06": 21.12, "PBEsol": 20.69}, {"member": "amorphous Si₃N₄ with 4.3 NH₂ and 4.3 NH per nm²", "note": "4f7/2 of Hf in HfCl4, bonded to 4 Cl, and to 2 N of the surface; its own record has a doubt; its sort is unchecked against measurements. Its energy was slow to settle, probably as electrons drifted into a level that the hole pulls down, so every functional's value may include some or all of that transfer.", "r²SCAN": 21.21, "HSE06": 21.22, "PBEsol": 20.79}], "agreement": {"margin": 0.1, "all methods": {"on_each_member's_sign": {"agree": 3, "disagree": 0}, "on_each_pair's_order": {"agree": 2, "disagree": 0, "too_close_to_tell": 1}}, "HSE06 against r²SCAN": {"on_each_member's_sign": {"agree": 3, "disagree": 0}, "on_each_pair's_order": {"agree": 2, "disagree": 0, "too_close_to_tell": 1}, "mean_difference": -0.00667, "mean_absolute_difference_as_percent_of_the_mean_size": 0.1, "mean_absolute_difference_in_changes_between_members_as_percent_of_their_mean_size": 3.5}, "PBEsol against r²SCAN": {"on_each_member's_sign": {"agree": 3, "disagree": 0}, "on_each_pair's_order": {"agree": 2, "disagree": 0, "too_close_to_tell": 1}, "mean_difference": -0.41, "mean_absolute_difference_as_percent_of_the_mean_size": 2.0, "mean_absolute_difference_in_changes_between_members_as_percent_of_their_mean_size": 8.1}}}, {"quantity": "shift from free HfCl4's Hf bonded to 4 Cl, in eV", "methods_and_checks": ["Plane-wave PAW DFT in VASP 6.6.1, as the difference of total energies with and without a core hole, corrected on a surface for the hole's periodic images. Each functional takes the same structure, which r²SCAN+rVV10 in our DFT code relaxed, mostly from a learned potential's proposal. Each element's binding energies are tied to one measured line, so the functionals' agreement on their size shows little, and it's their changes between members that test them. The runs have a frozen core, and on our test molecules r²SCAN's 2p shifts of Al, Si, P and S were on average 6 to 7% larger than all-electron PySCF's, by up to 0.6 eV, and some metals' were off by as large a share or more. A small shift whose initial- and final-state parts nearly cancel can be off by a larger one. A member with unlike atoms of an element gives the sort that its note names. Unless the quantity names an element, that atom can be of another element from one member to the next, as the one that binds comes first. Outside metals each face has its own zero, its vacuum level, so a change of binding energy between faces includes that of their potentials, and spectra wouldn't show it as it stands. Members can differ in their site and coverage, and their own records have the known errors."], "members": [{"member": "β-Si₃N₄(0001) with 6.0 NH₂ and 6.0 NH per nm²", "note": "4f7/2 of Hf in HfCl4, bonded to 4 Cl, and to N of the surface; counted from free HfCl4's Hf bonded to 4 Cl; its sort is unchecked against measurements", "r²SCAN": -3.92, "HSE06": -3.93, "PBEsol": -3.91}, {"member": "β-Si₃N₄(10-10) with 4.5 NH₂ and 4.5 NH per nm²", "note": "4f7/2 of Hf in HfCl4, bonded to 4 Cl, and to 2 N of the surface; counted from free HfCl4's Hf bonded to 4 Cl; its sort is unchecked against measurements", "r²SCAN": -3.14, "HSE06": -3.14, "PBEsol": -3.2}, {"member": "amorphous Si₃N₄ with 4.3 NH₂ and 4.3 NH per nm²", "note": "4f7/2 of Hf in HfCl4, bonded to 4 Cl, and to 2 N of the surface; counted from free HfCl4's Hf bonded to 4 Cl; its own record has a doubt; its sort is unchecked against measurements. Its energy was slow to settle, probably as electrons drifted into a level that the hole pulls down, so every functional's value may include some or all of that transfer.", "r²SCAN": -3.06, "HSE06": -3.05, "PBEsol": -3.1}], "agreement": {"margin": 0.1, "all methods": {"on_each_member's_sign": {"agree": 3, "disagree": 0}, "on_each_pair's_order": {"agree": 2, "disagree": 0, "too_close_to_tell": 1}}, "HSE06 against r²SCAN": {"on_each_member's_sign": {"agree": 3, "disagree": 0}, "on_each_pair's_order": {"agree": 2, "disagree": 0, "too_close_to_tell": 1}, "mean_difference": 0.0, "mean_absolute_difference_as_percent_of_the_mean_size": 0.2, "mean_absolute_difference_in_changes_between_members_as_percent_of_their_mean_size": 2.3}, "PBEsol against r²SCAN": {"on_each_member's_sign": {"agree": 3, "disagree": 0}, "on_each_pair's_order": {"agree": 2, "disagree": 0, "too_close_to_tell": 1}, "mean_difference": -0.03, "mean_absolute_difference_as_percent_of_the_mean_size": 1.1, "mean_absolute_difference_in_changes_between_members_as_percent_of_their_mean_size": 8.1}}}, {"quantity": "Cl 2p3/2 binding energy from the clean face's vacuum level, in eV", "methods_and_checks": ["Plane-wave PAW DFT in VASP 6.6.1, as the difference of total energies with and without a core hole, corrected on a surface for the hole's periodic images. Each functional takes the same structure, which r²SCAN+rVV10 in our DFT code relaxed, mostly from a learned potential's proposal. Each element's binding energies are tied to one measured line, so the functionals' agreement on their size shows little, and it's their changes between members that test them. The runs have a frozen core, and on our test molecules r²SCAN's 2p shifts of Al, Si, P and S were on average 6 to 7% larger than all-electron PySCF's, by up to 0.6 eV, and some metals' were off by as large a share or more. A small shift whose initial- and final-state parts nearly cancel can be off by a larger one. A member with unlike atoms of an element gives the sort that its note names. Unless the quantity names an element, that atom can be of another element from one member to the next, as the one that binds comes first. Outside metals each face has its own zero, its vacuum level, so a change of binding energy between faces includes that of their potentials, and spectra wouldn't show it as it stands. Members can differ in their site and coverage, and their own records have the known errors."], "members": [{"member": "β-Si₃N₄(0001) with 6.0 NH₂ and 6.0 NH per nm²", "note": "2p3/2 of Cl in HfCl4, bonded to Hf; its sort is unchecked against measurements", "r²SCAN": 202.16, "HSE06": 202.15, "PBEsol": 202.2}, {"member": "β-Si₃N₄(10-10) with 4.5 NH₂ and 4.5 NH per nm²", "note": "2p3/2 of Cl in HfCl4, bonded to Hf; its sort is unchecked against measurements", "r²SCAN": 202.62, "HSE06": 202.62, "PBEsol": 202.65}, {"member": "amorphous Si₃N₄ with 4.3 NH₂ and 4.3 NH per nm²", "note": "2p3/2 of Cl in HfCl4, bonded to Hf; its sort is unchecked against measurements", "r²SCAN": 202.37, "HSE06": 202.37, "PBEsol": 202.43}], "agreement": {"margin": 0.1, "all methods": {"on_each_member's_sign": {"agree": 3, "disagree": 0}, "on_each_pair's_order": {"agree": 3, "disagree": 0}}, "HSE06 against r²SCAN": {"on_each_member's_sign": {"agree": 3, "disagree": 0}, "on_each_pair's_order": {"agree": 3, "disagree": 0}, "mean_difference": -0.00333, "mean_absolute_difference_as_percent_of_the_mean_size": 0.0, "mean_absolute_difference_in_changes_between_members_as_percent_of_their_mean_size": 2.2}, "PBEsol against r²SCAN": {"on_each_member's_sign": {"agree": 3, "disagree": 0}, "on_each_pair's_order": {"agree": 3, "disagree": 0}, "mean_difference": 0.0433, "mean_absolute_difference_as_percent_of_the_mean_size": 0.0, "mean_absolute_difference_in_changes_between_members_as_percent_of_their_mean_size": 6.5}}}, {"quantity": "shift from free HfCl4's Cl bonded to Hf, in eV", "methods_and_checks": ["Plane-wave PAW DFT in VASP 6.6.1, as the difference of total energies with and without a core hole, corrected on a surface for the hole's periodic images. Each functional takes the same structure, which r²SCAN+rVV10 in our DFT code relaxed, mostly from a learned potential's proposal. Each element's binding energies are tied to one measured line, so the functionals' agreement on their size shows little, and it's their changes between members that test them. The runs have a frozen core, and on our test molecules r²SCAN's 2p shifts of Al, Si, P and S were on average 6 to 7% larger than all-electron PySCF's, by up to 0.6 eV, and some metals' were off by as large a share or more. A small shift whose initial- and final-state parts nearly cancel can be off by a larger one. A member with unlike atoms of an element gives the sort that its note names. Unless the quantity names an element, that atom can be of another element from one member to the next, as the one that binds comes first. Outside metals each face has its own zero, its vacuum level, so a change of binding energy between faces includes that of their potentials, and spectra wouldn't show it as it stands. Members can differ in their site and coverage, and their own records have the known errors."], "members": [{"member": "β-Si₃N₄(0001) with 6.0 NH₂ and 6.0 NH per nm²", "note": "2p3/2 of Cl in HfCl4, bonded to Hf; counted from free HfCl4's Cl bonded to Hf; its sort is unchecked against measurements", "r²SCAN": -3.97, "HSE06": -4.0, "PBEsol": -3.93}, {"member": "β-Si₃N₄(10-10) with 4.5 NH₂ and 4.5 NH per nm²", "note": "2p3/2 of Cl in HfCl4, bonded to Hf; counted from free HfCl4's Cl bonded to Hf; its sort is unchecked against measurements", "r²SCAN": -3.51, "HSE06": -3.53, "PBEsol": -3.49}, {"member": "amorphous Si₃N₄ with 4.3 NH₂ and 4.3 NH per nm²", "note": "2p3/2 of Cl in HfCl4, bonded to Hf; counted from free HfCl4's Cl bonded to Hf; its sort is unchecked against measurements", "r²SCAN": -3.76, "HSE06": -3.78, "PBEsol": -3.71}], "agreement": {"margin": 0.1, "all methods": {"on_each_member's_sign": {"agree": 3, "disagree": 0}, "on_each_pair's_order": {"agree": 3, "disagree": 0}}, "HSE06 against r²SCAN": {"on_each_member's_sign": {"agree": 3, "disagree": 0}, "on_each_pair's_order": {"agree": 3, "disagree": 0}, "mean_difference": -0.0233, "mean_absolute_difference_as_percent_of_the_mean_size": 0.6, "mean_absolute_difference_in_changes_between_members_as_percent_of_their_mean_size": 2.2}, "PBEsol against r²SCAN": {"on_each_member's_sign": {"agree": 3, "disagree": 0}, "on_each_pair's_order": {"agree": 3, "disagree": 0}, "mean_difference": 0.0367, "mean_absolute_difference_as_percent_of_the_mean_size": 1.0, "mean_absolute_difference_in_changes_between_members_as_percent_of_their_mean_size": 6.5}}}, {"quantity": "shift from the substrate's own line, of a surface atom that the species has changed, in eV", "methods_and_checks": ["Plane-wave PAW DFT in VASP 6.6.1, as the difference of total energies with and without a core hole, corrected on a surface for the hole's periodic images. Each functional takes the same structure, which r²SCAN+rVV10 in our DFT code relaxed, mostly from a learned potential's proposal. Each element's binding energies are tied to one measured line, so the functionals' agreement on their size shows little, and it's their changes between members that test them. The runs have a frozen core, and on our test molecules r²SCAN's 2p shifts of Al, Si, P and S were on average 6 to 7% larger than all-electron PySCF's, by up to 0.6 eV, and some metals' were off by as large a share or more. A small shift whose initial- and final-state parts nearly cancel can be off by a larger one. A member with unlike atoms of an element gives the sort that its note names. Unless the quantity names an element, that atom can be of another element from one member to the next, as the one that binds comes first. Outside metals each face has its own zero, its vacuum level, so a change of binding energy between faces includes that of their potentials, and spectra wouldn't show it as it stands. Members can differ in their site and coverage, and their own records have the known errors."], "members": [{"member": "β-Si₃N₄(0001) with 6.0 NH₂ and 6.0 NH per nm²", "note": "1s of surface N bonded to H and Si, and to Hf of the species; its sort is unchecked against measurements", "r²SCAN": 0.15, "HSE06": 0.16, "PBEsol": 0.13}, {"member": "β-Si₃N₄(10-10) with 4.5 NH₂ and 4.5 NH per nm²", "note": "1s of surface N bonded to 2 H and Si, and to Hf of the species; its sort is unchecked against measurements", "r²SCAN": 1.38, "HSE06": 1.37, "PBEsol": 1.23}, {"member": "amorphous Si₃N₄ with 4.3 NH₂ and 4.3 NH per nm²", "note": "1s of surface N bonded to 3 Si, and to Hf of the species; its sort is unchecked against measurements", "r²SCAN": 0.99, "HSE06": 1.04, "PBEsol": 0.93}], "agreement": {"margin": 0.1, "all methods": {"on_each_member's_sign": {"agree": 3, "disagree": 0}, "on_each_pair's_order": {"agree": 3, "disagree": 0}}, "HSE06 against r²SCAN": {"on_each_member's_sign": {"agree": 3, "disagree": 0}, "on_each_pair's_order": {"agree": 3, "disagree": 0}, "mean_difference": 0.0167, "mean_absolute_difference_as_percent_of_the_mean_size": 2.8, "mean_absolute_difference_in_changes_between_members_as_percent_of_their_mean_size": 4.9}, "PBEsol against r²SCAN": {"on_each_member's_sign": {"agree": 3, "disagree": 0}, "on_each_pair's_order": {"agree": 3, "disagree": 0}, "mean_difference": -0.0767, "mean_absolute_difference_as_percent_of_the_mean_size": 9.1, "mean_absolute_difference_in_changes_between_members_as_percent_of_their_mean_size": 10.6}}}]}